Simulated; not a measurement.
{"series": "Responses to fields and strains: Fluorite oxides with 2 Ag on cation sites and 3 anion vacancies, in a cell of 32 formula units, stress-free", "what_changes": "the host", "about": "These values are gathered from the members' own records, and the series may have further members that aren't given here. A pair of members is compared in the methods that have both. The methods disagree on it if two put it in opposite orders, each by more than any stated margin, and it's otherwise too close to tell if one is within that margin. Signs are counted likewise. A percentage is null where the mean size is within the margin. Agreement between methods doesn't show that they're right.", "quantities": [{"quantity": "the polar phase's mean static permittivity", "methods_and_checks": ["DFT, for one domain at 0 K, from structures that the learned potential PET-MAD proposed. Each functional has its own relaxations. Against measurements, the static permittivity of stress-free cells in r²SCAN+rVV10 had errors of −31 to +145% (8 values) in HfO2 and its alloys and −11 to +27% (6 values) in ZrO2 and its alloys."], "members": [{"member": "Hf0.5Zr0.5O2", "r²SCAN+rVV10": 25.9, "r²SCAN": 26.4, "PBEsol": 26.5, "LDA": 26.2, "HSE06": 26.0}, {"member": "HfO2", "r²SCAN+rVV10": 22.6, "r²SCAN": 22.3, "PBEsol": 23.3, "LDA": 24.2, "HSE06": 22.5}, {"member": "ZrO2", "note": "No value in r²SCAN+rVV10. It relaxed to a structure nearer to the tetragonal phase."}], "agreement": {"margin": 0.3, "all methods": {"on_each_member's_sign": {"agree": 2, "disagree": 0}, "on_each_pair's_order": {"agree": 1, "disagree": 0}}, "r²SCAN against r²SCAN+rVV10": {"on_each_member's_sign": {"agree": 2, "disagree": 0}, "on_each_pair's_order": {"agree": 1, "disagree": 0}, "mean_difference": 0.1, "mean_absolute_difference_as_percent_of_the_mean_size": 1.6, "mean_absolute_difference_in_changes_between_members_as_percent_of_their_mean_size": 24.2}, "PBEsol against r²SCAN+rVV10": {"on_each_member's_sign": {"agree": 2, "disagree": 0}, "on_each_pair's_order": {"agree": 1, "disagree": 0}, "mean_difference": 0.65, "mean_absolute_difference_as_percent_of_the_mean_size": 2.7, "mean_absolute_difference_in_changes_between_members_as_percent_of_their_mean_size": 3.0}, "LDA against r²SCAN+rVV10": {"on_each_member's_sign": {"agree": 2, "disagree": 0}, "on_each_pair's_order": {"agree": 1, "disagree": 0}, "mean_difference": 0.95, "mean_absolute_difference_as_percent_of_the_mean_size": 3.9, "mean_absolute_difference_in_changes_between_members_as_percent_of_their_mean_size": 39.4}, "HSE06 against r²SCAN+rVV10": {"on_each_member's_sign": {"agree": 2, "disagree": 0}, "on_each_pair's_order": {"agree": 1, "disagree": 0}, "mean_difference": 0.0, "mean_absolute_difference_as_percent_of_the_mean_size": 0.4, "mean_absolute_difference_in_changes_between_members_as_percent_of_their_mean_size": 6.1}}}, {"quantity": "the polar phase's e33, in C/m²", "methods_and_checks": ["DFT, for one domain at 0 K, from structures that the learned potential PET-MAD proposed. Each functional has its own relaxations. Signs are for an axis along the polarisation, as counted from the fluorite structure. This quantity wasn't checked against measurements in HfO2 or ZrO2."], "members": [{"member": "Hf0.5Zr0.5O2", "r²SCAN": -0.44, "PBEsol": -0.57, "LDA": -0.87, "HSE06": -0.33}, {"member": "HfO2", "r²SCAN": -0.7, "PBEsol": -0.76, "LDA": -0.76, "HSE06": -0.64}, {"member": "ZrO2", "note": "No value in r²SCAN+rVV10. It relaxed to a structure nearer to the tetragonal phase."}]}, {"quantity": "the polar phase's d33 with its plane clamped, in pm/V", "methods_and_checks": ["DFT, for one domain at 0 K, from structures that the learned potential PET-MAD proposed. Each functional has its own relaxations. Signs are for an axis along the polarisation, as counted from the fluorite structure. This quantity wasn't checked against measurements in HfO2 or ZrO2."], "members": [{"member": "Hf0.5Zr0.5O2", "r²SCAN": -1.0, "PBEsol": -1.5, "LDA": -2.53, "HSE06": -0.62}, {"member": "HfO2", "note": "Its own record lists a doubt. The polar phase's softest strain has a modulus of 48 GPa in r²SCAN+rVV10, 59 GPa in r²SCAN, 52 GPa in PBEsol, 21 GPa in LDA and 46 GPa in HSE06, so the constants d that involve it are uncertain.", "r²SCAN": -1.69, "PBEsol": -1.91, "LDA": -1.33, "HSE06": -1.42}, {"member": "ZrO2", "note": "No value in r²SCAN+rVV10. It relaxed to a structure nearer to the tetragonal phase."}]}, {"quantity": "the tetragonal phase's mean static permittivity", "methods_and_checks": ["DFT, for one domain at 0 K, from structures that the learned potential PET-MAD proposed. Each functional has its own relaxations. Against measurements, the static permittivity of stress-free cells in r²SCAN+rVV10 had errors of −31 to +145% (8 values) in HfO2 and its alloys and −11 to +27% (6 values) in ZrO2 and its alloys."], "members": [{"member": "Hf0.5Zr0.5O2", "note": "In every method the tetragonal cell has distorted with the cell's own period, and only 43 to 48% of the Hf and Zr that could have eight bonds keep them. That can halve its permittivity.", "r²SCAN+rVV10": 28.3, "r²SCAN": 29.2, "PBEsol": 29.9, "LDA": 28.3, "HSE06": 26.9}, {"member": "HfO2", "note": "In every method the tetragonal cell has distorted with the cell's own period, and only 27 to 48% of the Hf and Zr that could have eight bonds keep them. That can halve its permittivity.", "r²SCAN+rVV10": 26.8, "r²SCAN": 30.2, "PBEsol": 27.6, "LDA": 25.5, "HSE06": 27.2}, {"member": "ZrO2", "note": "In r²SCAN and HSE06 the tetragonal cell has distorted with the cell's own period, and only 48% of the Hf and Zr that could have eight bonds keep them. That can halve its permittivity. The other methods are in a less distorted form.", "r²SCAN+rVV10": 54.4, "r²SCAN": 32.5, "PBEsol": 66.0, "LDA": 38.3, "HSE06": 29.5}], "agreement": {"margin": 0.3, "all methods": {"on_each_member's_sign": {"agree": 3, "disagree": 0}, "on_each_pair's_order": {"agree": 2, "disagree": 1}}, "r²SCAN against r²SCAN+rVV10": {"on_each_member's_sign": {"agree": 3, "disagree": 0}, "on_each_pair's_order": {"agree": 2, "disagree": 1}, "mean_difference": -5.87, "mean_absolute_difference_as_percent_of_the_mean_size": 23.9, "mean_absolute_difference_in_changes_between_members_as_percent_of_their_mean_size": 91.7}, "PBEsol against r²SCAN+rVV10": {"on_each_member's_sign": {"agree": 3, "disagree": 0}, "on_each_pair's_order": {"agree": 3, "disagree": 0}, "mean_difference": 4.67, "mean_absolute_difference_as_percent_of_the_mean_size": 12.8, "mean_absolute_difference_in_changes_between_members_as_percent_of_their_mean_size": 39.1}, "LDA against r²SCAN+rVV10": {"on_each_member's_sign": {"agree": 3, "disagree": 0}, "on_each_pair's_order": {"agree": 3, "disagree": 0}, "mean_difference": -5.8, "mean_absolute_difference_as_percent_of_the_mean_size": 15.9, "mean_absolute_difference_in_changes_between_members_as_percent_of_their_mean_size": 58.3}, "HSE06 against r²SCAN+rVV10": {"on_each_member's_sign": {"agree": 3, "disagree": 0}, "on_each_pair's_order": {"agree": 2, "disagree": 0, "too_close_to_tell": 1}, "mean_difference": -8.63, "mean_absolute_difference_as_percent_of_the_mean_size": 24.4, "mean_absolute_difference_in_changes_between_members_as_percent_of_their_mean_size": 91.7}}}, {"quantity": "the monoclinic phase's mean static permittivity", "methods_and_checks": ["DFT, for one domain at 0 K, from structures that the learned potential PET-MAD proposed. Each functional has its own relaxations. Against measurements, the static permittivity of stress-free cells in r²SCAN+rVV10 had errors of −31 to +145% (8 values) in HfO2 and its alloys and −11 to +27% (6 values) in ZrO2 and its alloys."], "members": [{"member": "Hf0.5Zr0.5O2", "r²SCAN+rVV10": 17.8, "r²SCAN": 18.2, "PBEsol": 18.8, "LDA": 17.8, "HSE06": 17.6}, {"member": "HfO2", "r²SCAN+rVV10": 16.7, "r²SCAN": 17.1, "PBEsol": 17.6, "LDA": 16.8, "HSE06": 16.5}, {"member": "ZrO2", "r²SCAN+rVV10": 19.0, "r²SCAN": 19.5, "PBEsol": 20.0, "LDA": 18.8, "HSE06": 18.8}], "agreement": {"margin": 0.2, "all methods": {"on_each_member's_sign": {"agree": 3, "disagree": 0}, "on_each_pair's_order": {"agree": 3, "disagree": 0}}, "r²SCAN against r²SCAN+rVV10": {"on_each_member's_sign": {"agree": 3, "disagree": 0}, "on_each_pair's_order": {"agree": 3, "disagree": 0}, "mean_difference": 0.433, "mean_absolute_difference_as_percent_of_the_mean_size": 2.4, "mean_absolute_difference_in_changes_between_members_as_percent_of_their_mean_size": 4.3}, "PBEsol against r²SCAN+rVV10": {"on_each_member's_sign": {"agree": 3, "disagree": 0}, "on_each_pair's_order": {"agree": 3, "disagree": 0}, "mean_difference": 0.967, "mean_absolute_difference_as_percent_of_the_mean_size": 5.4, "mean_absolute_difference_in_changes_between_members_as_percent_of_their_mean_size": 4.3}, "LDA against r²SCAN+rVV10": {"on_each_member's_sign": {"agree": 3, "disagree": 0}, "on_each_pair's_order": {"agree": 3, "disagree": 0}, "mean_difference": -0.0333, "mean_absolute_difference_as_percent_of_the_mean_size": 0.6, "mean_absolute_difference_in_changes_between_members_as_percent_of_their_mean_size": 13.0}, "HSE06 against r²SCAN+rVV10": {"on_each_member's_sign": {"agree": 3, "disagree": 0}, "on_each_pair's_order": {"agree": 3, "disagree": 0}, "mean_difference": -0.2, "mean_absolute_difference_as_percent_of_the_mean_size": 1.1, "mean_absolute_difference_in_changes_between_members_as_percent_of_their_mean_size": 0.0}}}]}